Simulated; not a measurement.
{"material": "amorphous Hf₆₈Y₃₂ oxide", "family": "amorphous high-κ oxides", "design": {"base": "Hf", "second": "Y", "second_percent": 32, "third": null, "third_percent": 0, "fourth": null, "fourth_percent": 0, "nitrogen": 0}, "nominal_atomic_percent": {"Hf": 23.94, "O": 64.79, "Y": 11.27}, "method": "One cell of this glass, which learned potentials quenched from the melt and DFT then relaxed. One cell's values scatter about the glass's. Springs kept the hot anions from pairing. So fast a quench leaves more disorder than a real glass has, and the composition may really crystallise or unmix. VASP then calculated the cells in r²SCAN+rVV10 at one k-point, without spin. A cell counts as relaxed if no force is over 0.15 eV/Å. A learned potential proposes how the ions follow a strain or a field, and directions in which it slides are pinned. That can leave one cell's modulus a fifth too high. The moduli are Voigt's averages, an upper bound. Neighbours are counted within 1.32 times the cation's usual distance to its three nearest anions, and their means are over the cations. The mean bond length averages each kind of bond's median. The formation energy is from the elements' crystals and molecules, whose runs had their own cutoff and k-meshes, with no correction. The electrons' responses are plain r²SCAN's. The spectrum is of independent electrons on a finer mesh, with the empty bands raised by HSE06's shift. Tauc's line is fitted where α is 30,000 to 200,000 per cm, and no gap is given where it ends well below the cells' lowest transitions. The index is at 633 nm, from ε∞ in a finite field, with that spectrum's dispersion.", "check_against_measurements": {"summary": "Against measurements on dense films and bulk glasses of oxides and oxynitrides, this method's mean error, and its root-mean-square error in a change, were: density 1% low and 5% (45 cases); Young's modulus 18% low and 21% (29 cases); index 1% high and 3% (34 cases); dielectric constant κ 3% low and 37% (76 cases); Tauc gap 13% low and 23% (31 cases, and 1 with no value). Over amorphous materials of all sorts, they were 1% high and 2% for 50 bond lengths, and 1% high and 13% for 53 coordination numbers. No formation energy or thermal conductivity was compared.", "properties": {"density": {"bar": "met", "least_change_taken_as_resolved": "12%"}, "Young's modulus": {"bar": "missed, with an error in a change of 21% (23% among films), against a bar of 11% and 64% for predicting no change", "least_change_taken_as_resolved": "26%"}, "refractive index": {"bar": "missed, with an error in a change of 4.1% among films, against a bar of 3.5% and 19% for predicting no change", "least_change_taken_as_resolved": "7%"}, "dielectric constant κ": {"bar": "missed, with an error in a change of 37% (45% among films), against a bar of 15% and 90% for predicting no change", "least_change_taken_as_resolved": "57%"}, "Tauc gap": {"bar": "missed, with an error in a change of 23%, against a bar of 9% and 39% for predicting no change", "least_change_taken_as_resolved": "26%"}, "mean bond length": {"bar": "missed, with an error in a change of 2.7% among films, against a bar of 2% and 22% for predicting no change", "least_change_taken_as_resolved": "4%"}, "mean coordination number": {"bar": "missed, with an error in a change of 13% (15% among films), against a bar of 10% and 69% for predicting no change", "least_change_taken_as_resolved": "17%"}}}, "atoms_in_the_cell": {"Hf": 24, "O": 66, "Y": 12}, "density_g_per_cm3": 8.072, "youngs_modulus_gpa": 140.19, "mean_coordination": 6.472, "mean_bond_length_angstrom": 2.172, "formation_energy_ev_per_atom": -3.778, "bulk_modulus_gpa": 122.303, "shear_modulus_gpa": 53.55, "failures": [], "structure_from_the_learned_potential": {"cubic_cell_side_angstrom": 10.992, "positions_angstrom": {"Hf": [[9.024, 6.605, 6.812], [0.877, 2.334, 6.303], [8.253, 7.021, 3.699], [1.014, 7.233, 4.42], [10.53, 9.329, 2.398], [10.549, 4.282, 3.209], [7.581, 1.037, 7.25], [3.19, 9.506, 5.149], [9.715, 4.193, 9.032], [6.358, 4.033, 2.182], [7.209, 10.049, 1.808], [5.418, 6.655, 6.497], [8.852, 6.483, 0.654], [3.081, 8.272, 8.513], [1.406, 3.155, 10.895], [6.577, 9.741, 5.162], [1.73, 10.926, 10.73], [2.979, 4.269, 2.913], [4.575, 9.359, 0.128], [10.428, 8.251, 9.319], [1.804, 7.268, 0.692], [4.511, 1.806, 0.188], [8.567, 2.394, 0.477], [4.124, 5.509, 10.957]], "O": [[2.443, 8.981, 10.604], [3.475, 3.595, 10.602], [2.517, 1.473, 0.984], [10.155, 8.107, 4.022], [8.464, 0.572, 1.315], [4.923, 8.643, 9.29], [7.303, 5.993, 2.03], [6.579, 9.322, 0.088], [3.502, 6.797, 7.252], [10.144, 6.151, 8.506], [3.954, 5.068, 4.398], [1.125, 7.948, 8.327], [8.858, 3.195, 2.347], [0.632, 10.698, 1.4], [6.293, 10.372, 7.266], [2.772, 1.667, 6.694], [5.181, 0.04, 1.41], [1.464, 1.55, 9.588], [2.989, 7.695, 4.169], [5.288, 1.924, 9.366], [6.556, 8.593, 3.219], [0.056, 6.596, 6.108], [0.839, 3.296, 1.952], [10.874, 7.244, 0.114], [1.238, 5.246, 3.768], [5.45, 4.694, 6.964], [2.799, 6.526, 9.858], [8.088, 8.165, 5.388], [10.375, 2.491, 10.657], [4.819, 10.898, 5.26], [3.77, 0.051, 10.157], [10.689, 3.01, 7.741], [1.134, 8.092, 2.391], [5.915, 2.176, 6.872], [2.27, 5.405, 1.232], [5.806, 5.406, 10.085], [1.896, 4.133, 6.537], [8.952, 5.448, 4.87], [4.55, 2.849, 2.06], [8.252, 10.857, 5.693], [8.774, 4.677, 10.829], [8.565, 7.753, 10.126], [5.046, 8.354, 5.419], [0.011, 0.538, 6.779], [6.851, 0.131, 3.555], [4.052, 7.661, 1.141], [8.482, 2.342, 5.951], [1.228, 9.08, 5.353], [0.745, 4.534, 9.668], [4.738, 5.254, 1.947], [8.745, 8.567, 1.833], [8.257, 4.776, 7.595], [8.271, 2.537, 9.153], [6.436, 6.111, 4.704], [10.315, 10.847, 3.7], [2.84, 10.753, 3.575], [6.966, 7.171, 7.547], [8.437, 10.908, 8.701], [6.574, 2.871, 0.543], [10.909, 2.582, 4.441], [9.841, 6.004, 2.401], [2.858, 2.555, 4.034], [3.176, 9.772, 7.224], [6.537, 2.992, 3.846], [9.377, 8.519, 7.617], [0.056, 10.122, 9.793]], "Y": [[10.174, 9.681, 5.84], [6.377, 3.768, 8.867], [8.669, 1.422, 4.012], [4.37, 0.589, 7.726], [7.198, 8.989, 8.869], [1.36, 5.749, 7.851], [1.274, 1.18, 2.977], [3.837, 3.482, 5.969], [10.337, 0.998, 8.837], [4.874, 7.058, 3.288], [7.25, 4.065, 5.656], [4.683, 1.052, 3.425]]}}, "structure_relaxed_by_dft": {"cubic_cell_side_angstrom": 10.964, "positions_angstrom": {"Hf": [[9.0, 6.589, 6.797], [0.868, 2.342, 6.273], [8.243, 6.99, 3.677], [1.02, 7.223, 4.396], [10.502, 9.292, 2.371], [10.474, 4.301, 3.243], [7.569, 1.032, 7.245], [3.191, 9.474, 5.14], [9.697, 4.194, 9.022], [6.355, 3.994, 2.183], [7.182, 10.025, 1.805], [5.388, 6.627, 6.475], [8.798, 6.474, 0.641], [3.055, 8.247, 8.496], [1.413, 3.176, 10.897], [6.571, 9.71, 5.15], [1.735, 10.915, 10.699], [2.955, 4.262, 2.912], [4.569, 9.336, 0.125], [10.379, 8.253, 9.298], [1.79, 7.244, 0.676], [4.505, 1.815, 0.185], [8.548, 2.392, 0.471], [4.134, 5.531, 10.947]], "O": [[2.446, 8.959, 10.588], [3.49, 3.602, 10.579], [2.512, 1.487, 0.987], [10.131, 8.08, 3.995], [8.455, 0.574, 1.339], [4.901, 8.617, 9.26], [7.265, 5.972, 2.033], [6.572, 9.32, 0.067], [3.471, 6.779, 7.22], [10.106, 6.154, 8.499], [3.948, 5.067, 4.397], [1.102, 7.935, 8.312], [8.783, 3.22, 2.339], [0.639, 10.664, 1.391], [6.286, 10.342, 7.248], [2.758, 1.661, 6.659], [5.173, 0.024, 1.418], [1.477, 1.572, 9.562], [2.994, 7.67, 4.143], [5.281, 1.928, 9.323], [6.554, 8.564, 3.215], [0.028, 6.581, 6.088], [0.821, 3.303, 1.963], [10.825, 7.261, 0.125], [1.223, 5.237, 3.764], [5.431, 4.676, 6.971], [2.782, 6.504, 9.823], [8.087, 8.124, 5.373], [10.361, 2.504, 10.638], [4.814, 10.862, 5.263], [3.775, 0.055, 10.134], [10.679, 3.025, 7.727], [1.146, 8.064, 2.385], [5.916, 2.175, 6.828], [2.254, 5.376, 1.216], [5.823, 5.423, 10.082], [1.89, 4.129, 6.506], [8.968, 5.366, 4.793], [4.55, 2.831, 2.055], [8.239, 10.822, 5.678], [8.723, 4.651, 10.802], [8.519, 7.73, 10.089], [5.035, 8.324, 5.394], [0.009, 0.544, 6.752], [6.839, 0.122, 3.557], [4.045, 7.603, 1.117], [8.485, 2.329, 5.951], [1.234, 9.045, 5.348], [0.733, 4.554, 9.669], [4.725, 5.215, 1.952], [8.711, 8.534, 1.817], [8.241, 4.761, 7.569], [8.264, 2.518, 9.131], [6.448, 6.079, 4.713], [10.296, 10.804, 3.686], [2.828, 10.733, 3.582], [6.935, 7.141, 7.515], [8.431, 10.871, 8.692], [6.548, 2.845, 0.521], [10.861, 2.571, 4.419], [9.819, 6.003, 2.365], [2.844, 2.553, 4.022], [3.169, 9.745, 7.208], [6.498, 2.956, 3.851], [9.324, 8.501, 7.6], [0.07, 10.111, 9.764]], "Y": [[10.154, 9.652, 5.825], [6.376, 3.775, 8.861], [8.659, 1.406, 4.003], [4.36, 0.586, 7.696], [7.165, 8.956, 8.836], [1.34, 5.733, 7.831], [1.258, 1.181, 2.964], [3.83, 3.477, 5.954], [10.327, 1.01, 8.813], [4.882, 7.021, 3.276], [7.226, 4.028, 5.652], [4.675, 1.056, 3.433]]}}, "run_times": ["melt and quench on the learned potential PET-MAD-S 1.6 (with VASP's single points, to correct its pressure), 5 runs (97 to 102 atoms): 4,033 to 11,276 s each on 4 vCPUs (AMD EPYC, Intel Xeon).", "r²SCAN+rVV10 relaxation in VASP, 6 runs (97 to 102 atoms): 285 to 1,017 s each on 16 vCPUs (AMD EPYC, Intel Xeon).", "r²SCAN response to a field in VASP, 4 runs (97 to 102 atoms): 1,213 to 3,642 s each on 16 vCPUs (AMD EPYC, Intel Xeon).", "r²SCAN+rVV10 force constants in VASP, 4 runs (97 to 102 atoms): 476 to 817 s each on 16 vCPUs (AMD EPYC, Intel Xeon).", "r²SCAN+rVV10 elastic constants in VASP, 6 runs (97 to 102 atoms): 798 to 1,555 s each on 16 vCPUs (AMD EPYC, Intel Xeon).", "HSE06 levels in VASP, 4 runs (97 to 102 atoms): 231 to 325 s each on 16 vCPUs (AMD EPYC).", "r²SCAN optical spectrum in VASP, 4 runs (97 to 102 atoms): 488 to 1,230 s each on 16 vCPUs (AMD EPYC, Intel Xeon).", "melt and quench on the learned potential PET-MAD-S 1.6 (97 atoms): 5,212 s on 4 vCPUs (Intel Xeon)."]}